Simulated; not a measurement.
{"formula": "TiTaFe4", "space_group": "F-43m", "property": "magnetocrystalline anisotropy and orbital moments", "method": {"name": "r²SCAN with spin–orbit coupling, by second variation with a local stand-in for r²SCAN's exchange–correlation kernel in the spins' response", "program": "dft", "known_error": "We haven't tested its orbital moments against measurements."}, "notes": ["Orbital moments are means over a site's atoms, within atomic spheres, in second variation, and positive where parallel to the atom's spin.", "The finest k-mesh has 512 points, with 56 empty bands and a smearing of 0.1 eV.", "The remaining notes are on the crystal's structure and ground state.", "r²SCAN puts the magnetic metals Cr, Fe and Co too low in energy beside many of their compounds, so one that has been made can seem unstable, most of all where that element is among its competing phases.", "r²SCAN can give a metal moments that are too large, or that the real one lacks, and can choose the wrong order."], "caution": "The crystal's structure or ground state is in some doubt; see the notes after the results.", "structure": {"cell": {"a": 6.829}, "sites": [["Ti", "4a", 0, 0, 0], ["Ta", "4c", 0.25, 0.25, 0.25], ["Fe", "16e", 0.6251, 0.6251, 0.6251]], "relaxed_in": "r²SCAN", "starting_structure": "a calculated one from the Alexandria database"}, "values": {"anisotropy_constant_MJ_per_m3": null, "spin_magnetisation_T": 1.05, "orbital_moments_μB": {"spins along a": {"Ti": -0.037, "Ta": -0.011, "Fe": 0.048}}}, "ground_state": {"method": "r²SCAN", "program": "dft", "energy_above_hull_meV_per_atom": 7, "magnetic_order": "ferrimagnetic"}, "notes_on_the_results": {"notes": ["Spin–orbit coupling is added to the collinear state by second variation. In r²SCAN the spin moments within atomic spheres are Ti −0.86, Ta −0.60, Fe 2.39 μB.", "The crystal and its order are cubic, so to second order in the coupling no direction is favoured. The fourth-order constant that is left isn't calculated. In a metal it is usually some hundredths of a MJ/m³, but can be much more where an atom has a large orbital moment.", "The remaining notes are on the crystal's structure and ground state.", "Learned potentials relaxed some other structures of this formula and put them higher, and DFT didn't calculate them, so one may still be lower."]}, "run_times": {"this_property": ["r²SCAN single point with force-theorem magnetic anisotropy (6 atoms, 8×8×8 k-mesh, spin-polarised): 40 s on 4 vCPUs (AMD EPYC)."]}}